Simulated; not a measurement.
{"formula": "Cs3CdCl5", "space_group": "I4/mcm", "property": "orbital make-up of the electronic states", "method": {"name": "r²SCAN+rVV10, with Löwdin's projections of the states", "program": "our DFT code", "known_error": "In our tests on 61 crystals, our DFT code and VASP agreed within 0.05 eV on a centre and 1 point on a share nine times in ten, but another choice of orbitals often changes a share by 10 to 60% of itself, and typically moves a centre by 0.1 eV, or by 0.3 for an early metal's d and 0.7 for a metal's p."}, "notes": ["Our DFT code projects the states on free atoms' orbitals, made orthogonal by Löwdin's method, and our own script averages over energy, so counts and shares are approximate.", "A shell's centre is the mean energy of the middle 80% of its filled states, over all its element's atoms, and its marks are the means around their 10% and 90% points. Its count includes its share of the bonds, so a formally empty shell has one too.", "In our tests against measurement (in arXiv:1505.05245 and arXiv:2007.11150), r²SCAN put the d states of Zn and Cd 1.6 to 3.2 eV too high.", "Energies are from the valence-band top, and states are counted down to −17 eV. A shell may have gaps between its marks, so its centre is a mean and needn't be a level. Weight in a distant band can pull a mark far out, and the centre too.", "The shares of the highest filled and the lowest empty state are means over any states that are degenerate with them. Those within 0.3 eV can differ, since a flatter band nearby can outweigh that state.", "The empty d shell of Cs isn't projected on, so the other atoms' shares take in part of that weight.", "These states are calculated without spin–orbit coupling, which would split Cs 5p.", "The remaining notes are on the crystal's structure and ground state.", "The gap of a halide in r²SCAN+rVV10 is typically 25 to 35% too narrow, by our tests."], "caution": "Some of these results are doubtful; see the notes after them.", "structure": {"cell": {"a": 9.035, "c": 15.183}, "sites": [["Cs", "4a", 0, 0, 0.25], ["Cs", "8h", 0.156, 0.656, 0], ["Cd", "4b", 0, 0.5, 0.25], ["Cl", "4c", 0, 0, 0], ["Cl", "16l", 0.1532, 0.6532, 0.3479]], "relaxed_in": "r²SCAN+rVV10", "starting_structure": "a calculated one from the Materials Cloud three-dimensional crystals database, as copied in the data set Massive Atomic Diversity"}, "values": {"filled_shells": {"Cs 5p": {"electrons_per_atom": 6.0, "centre_eV": -6.35, "lower_mark_eV": -6.6, "upper_mark_eV": -6.0}, "Cd 4d": {"electrons_per_atom": 10.0, "centre_eV": -7.11, "lower_mark_eV": -7.2, "upper_mark_eV": -6.2}, "Cl 3p": {"electrons_per_atom": 5.7, "centre_eV": -1.34, "lower_mark_eV": -2.8, "upper_mark_eV": -0.2}}, "shares_within_0.3_eV_of_the_valence_band_top_percent": {"Cl 3p": 96, "the rest": 4}, "shares_within_0.3_eV_of_the_conduction_band_bottom_percent": {"Cl 3p": 16, "the rest": 84}, "shares_of_the_highest_filled_state_percent": {"Cl 3p": 95, "the rest": 4}, "shares_of_the_lowest_empty_state_percent": {"Cl 3p": 13, "the rest": 87}}, "ground_state": {"method": "r²SCAN+rVV10", "program": "our DFT code", "energy_above_hull_meV_per_atom": 28, "magnetic_order": "none"}, "notes_on_the_results": {"notes": ["The highest energy at which Cs 5p holds most of the states is −6.06 eV, and the next band begins 2.30 eV above that.", "The rest of the states lies in shells that aren't named, such as most elements' outer s, or in no orbital, as between the atoms. At the conduction-band bottom it is so large that the named shells are a poor description. Most metals' empty p shells aren't projected on, so their neighbours' counts and shares take in part of that weight."]}, "run_times": {"this_property": ["Our DFT code, r²SCAN+rVV10 single point with density of states (18 atoms, 4×4×4 k-mesh, 8×8×8 k-mesh for the density of states): 38 s on 16 vCPUs (AMD EPYC)."]}}